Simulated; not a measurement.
{"formula": "Sc2ZrRh5B2", "space_group": "P4/mbm", "property": "electric field gradients and quadrupole couplings", "method": {"name": "r²SCAN", "program": "dft", "known_error": "In our tests on 74 crystals, 83 quadrupole couplings of various elements lay typically 10% from the measured ones, and within 25% four times in five, though small ones can be far off."}, "notes": ["The gradients are for atoms at rest. Vzz is the tensor's principal value of largest size. A coupling is the size of eQVzz/h, for the isotope's tabulated quadrupole moment Q (Stone, IAEA, INDC(NDS)-0833, 2021). A site's number counts its element's sites in the structure's order."], "caution": "Some of these results are doubtful; see the notes after them.", "structure": {"cell": {"a": 9.406, "c": 3.176}, "sites": [["Sc", "4g", 0.1735, 0.6735, 0], ["Zr", "2a", 0, 0, 0], ["Rh", "2c", 0, 0.5, 0.5], ["Rh", "8j", 0.072, 0.2233, 0.5], ["B", "4g", 0.3789, 0.8789, 0]], "relaxed_in": "r²SCAN", "starting_structure": "a calculated one from the Alexandria database"}, "values": {"sites": {"Sc": {"Vzz_1e21_V_per_m2": 1.04, "asymmetry": 0.35, "isotope": "45Sc", "quadrupole_coupling_size_MHz": 5.54, "highest_NQR_line_MHz": 1.17}, "Zr": {"Vzz_1e21_V_per_m2": 0.83, "asymmetry": 0.0, "isotope": "91Zr", "quadrupole_coupling_size_MHz": 3.53, "highest_NQR_line_MHz": 1.06}, "Rh1": {"Vzz_1e21_V_per_m2": -8.07, "asymmetry": 0.19}, "Rh2": {"Vzz_1e21_V_per_m2": 4.27, "asymmetry": 0.2}, "B": {"Vzz_1e21_V_per_m2": -0.33, "asymmetry": 0.4, "Vzz_axis": "along c", "isotope": "11B", "quadrupole_coupling_size_MHz": 0.324, "highest_NQR_line_MHz": 0.166}}}, "ground_state": {"method": "r²SCAN", "program": "dft", "energy_above_hull_meV_per_atom": 39, "magnetic_order": "none"}, "notes_on_the_results": {"notes": ["By Löwdin's projections, B's p orbital along the axis of Vzz holds 0.87 electrons, and the two across it 0.87 each on average. These counts move charge from anions to cations, so they compare only between sites with like neighbours, and to about 0.03 electron. In our tests an imbalance of under 0.2 electron followed the gradient poorly.", "At Sc, Zr, Rh1 and Rh2, a coarser mesh of k-points may change the gradient by up to a quarter, or by 0.04 × 10²¹ V/m² where it is small."]}, "run_times": {"this_property": ["r²SCAN single point with electric field gradients, 2 runs (20 atoms): 11 s (650 k-points) and 15 s (324 k-points) on 16 vCPUs.", "r²SCAN single point (20 atoms, 324 k-points): 13 s on 16 vCPUs (AMD EPYC).", "Together these used 10 vCPU-minutes."]}}